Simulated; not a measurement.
{"formula": "Pd3Au2Zn", "space_group": "Cmmm", "property": "orbital make-up of the electronic states", "method": {"name": "r²SCAN, with Löwdin's projections of the states", "program": "our DFT code", "known_error": "In our tests on 61 crystals, our DFT code and VASP agreed within 0.05 eV on a centre and 1 point on a share nine times in ten, but another choice of orbitals often changes a share by 10 to 60% of itself, and typically moves a centre by 0.1 eV, or by 0.3 for an early metal's d and 0.7 for a metal's p."}, "notes": ["Our DFT code projects the states on free atoms' orbitals, made orthogonal by Löwdin's method, and our own script averages over energy, so counts and shares are approximate.", "A shell's centre is the mean energy of the middle 80% of its filled states, over all its element's atoms, and its marks are the means around their 10% and 90% points. Its count includes its share of the bonds, so a formally empty shell has one too.", "In our tests against measurement (in arXiv:1505.05245 and arXiv:2007.11150), r²SCAN put the d states of Zn and Cd 1.6 to 3.2 eV too high.", "Energies are from the Fermi level, and states are counted down to −12 eV, or −17 for Zn 3d. A shell may have gaps between its marks, so its centre is a mean and needn't be a level. Weight in a distant band can pull a mark far out, and the centre too.", "Densities of states are of both spins, and are converged to about 5%, except beside narrow peaks and in dips. Those at the Fermi level are averaged over about 0.1 eV, so beside a steep edge they take in its tail.", "These states are calculated without spin–orbit coupling, which would split Au 5d."], "caution": "Some of these results are doubtful; see the notes after them.", "structure": {"cell": {"a": 4.274, "b": 12.841, "c": 6.795}, "sites": [["Pd", "4k", 0, 0, 0.2582], ["Pd", "8n", 0, 0.3267, 0.2743], ["Au", "2b", 0.5, 0, 0], ["Au", "2c", 0.5, 0, 0.5], ["Au", "4i", 0, 0.1672, 0], ["Zn", "4j", 0, 0.1608, 0.5]], "relaxed_in": "r²SCAN", "starting_structure": "a calculated one from the Alexandria database"}, "values": {"filled_shells": {"Pd 4d": {"electrons_per_atom": 9.5, "centre_eV": -2.37, "lower_mark_eV": -5.0, "upper_mark_eV": -0.9}, "Au 5d": {"electrons_per_atom": 9.7, "centre_eV": -3.93, "lower_mark_eV": -5.5, "upper_mark_eV": -1.4}, "Zn 3d": {"electrons_per_atom": 10.0, "centre_eV": -7.03, "lower_mark_eV": -7.2, "upper_mark_eV": -6.3}}, "states_at_the_fermi_level_per_eV_per_atom": 0.26, "mean_states_per_eV_per_atom_in_ranges_from_the_fermi_level": {"−1.5 to 0 eV": 1.23, "−0.3 to 0 eV": 0.3, "0 to 0.3 eV": 0.24, "0 to 1.5 eV": 0.26}, "shares_at_the_fermi_level_percent": {"Pd 4d": 40, "Au 5d": 15, "the rest": 45}, "states_at_the_fermi_level_per_eV_per_atom_of_its_element": {"Pd 4d": 0.21, "Au 5d": 0.11, "Zn 3d": 0.006}}, "ground_state": {"method": "r²SCAN", "program": "our DFT code", "energy_above_hull_meV_per_atom": 10, "magnetic_order": "none"}, "notes_on_the_results": {"notes": ["Within 1.5 eV of the Fermi level the density of states, per eV and atom and averaged over about 0.1 eV, is highest (2.00) at the lower end of that range. Within 1.5 eV of the Fermi level it is lowest (0.19) at +0.55 eV.", "The rest of the states lies in shells that aren't named, such as most elements' outer s, or in no orbital, as between the atoms. At the Fermi level it is so large that the named shells are a poor description. Most metals' empty p shells aren't projected on, so their neighbours' counts and shares take in part of that weight."]}, "run_times": {"this_property": ["Our DFT code, r²SCAN single point with density of states (12 atoms, 486 k-points, 2,560-point k-mesh for the density of states): 2.0 min on 16 vCPUs (Intel Xeon)."]}}